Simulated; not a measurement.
{"formula": "SiO2", "space_group": "P3_221", "property": "band gap's change with temperature", "method": {"name": "the non-adiabatic theory of Allen, Heine and Cardona, with r²SCAN's electrons and harmonic phonons from displaced atoms in a supercell, and a learned potential's thermal expansion", "program": "VASP 6.6.1, with our DFT code for the Born charges, the electronic permittivity and the expansion's effect on the gap; UPET 0.3.1 for the learned potentials; phonopy 4.13.0 to test the phonons; and our own scripts for the force constants, the longest polar waves, Fröhlich's estimate and the expansion", "known_error": "In our tests on tetrahedral group IV, III–V and II–VI semiconductors, 12 slopes near 300 K were typically 12% off measurement, mostly too gentle, and 15 zero-point shifts 40% off (most against the values in Miglio et al., arXiv:2011.12765), mostly too large in size, but other crystals may err far more: in LiH the method missed nearly all of the gap's measured fall from 0 to 300 K."}, "notes": ["Each shift, and each change of the cell, is from the static crystal, whose atoms are at rest. A band edge's shift is positive upward in energy. The edges' wave vectors are the ground state's, and a real or warm crystal may order its valleys otherwise. Excitons, spin–orbit coupling and the phonons' anharmonicity are left out.", "The thermal expansion is by the quasi-harmonic approximation to first order, in the learned potential PET-OMAD, on a structure that the potential relaxed and DFT didn't. Its strains are put on the cell that is given, and DFT gives their effect on the gap.", "Such potentials' expansions are typically 10 to 20% off measurement, and sometimes far more, and they often err on which axis expands more.", "The phonons were calculated in one supercell, of 54 atoms and with one wave vector for its electrons, and interpolated to a mesh of 18×18×14, with a correction for longer polar waves.", "A broadening of the levels by 20 meV leaves the polar phonons' part of the slope unsure by about 20%, and usually too steep.", "The interpolation has the atoms' dipoles but not their quadrupoles, which overstates the piezoelectric coupling to sound, and can steepen the gap's fall by a few hundredths of a meV/K.", "Fröhlich's binding, αħω, is what the field of the polar phonons alone would give a carrier at its band edge, and is only for comparison. Its mass is the square of the mean of √m over directions and over the edge's bands, a polar phonon's energy from the edge.", "The gap at 300 K is the ground state's gap plus the shift, so it has that gap's error.", "The remaining notes are on the crystal's structure and ground state.", "The gap in r²SCAN is typically 20 to 30% too narrow, by our tests."], "caution": "Some of these results are doubtful; see the notes after them.", "values": {"slope_at_300_K_meV_per_K": -0.78, "zero_point_shift_meV": -744, "shift_at_300_K_meV": -870, "change_from_0_to_300_K_meV": -126, "band_gap_at_300_K_in_r²SCAN_eV": 5.73, "by_vibrations_at_a_fixed_lattice": {"slope_at_300_K_meV_per_K": -0.74, "zero_point_shift_meV": -714, "shift_at_300_K_meV": -836}, "by_thermal_expansion": {"slope_at_300_K_meV_per_K": -0.04, "zero_point_shift_meV": -30, "shift_at_300_K_meV": -34}, "valence_edge_at_a_fixed_lattice": {"at": "K", "slope_at_300_K_meV_per_K": 0.37, "zero_point_shift_meV": 452, "shift_at_300_K_meV": 512}, "conduction_edge_at_a_fixed_lattice": {"at": "Γ", "slope_at_300_K_meV_per_K": -0.37, "zero_point_shift_meV": -262, "shift_at_300_K_meV": -324}, "frohlich_coupling": {"hole": 5.6, "electron": 1.6}, "frohlich_binding_meV": {"hole": 586, "electron": 169}, "frohlich_mass_m_e": {"hole": 6.0, "electron": 0.5}, "mean_electronic_permittivity": 2.4, "mean_static_permittivity": 4.4, "mean_polar_phonon_meV": 105, "mean_phonon_meV": 71, "rms_displacement_along_one_axis_pm": {"O": {"0 K": 5.9, "300 K": 10.0}, "Si": {"0 K": 4.2, "300 K": 7.1}}, "volume_change_in_a_learned_potential_percent": {"0 K": 0.83, "300 K": 0.94}, "axes_change_at_300_K_in_a_learned_potential_percent": {"a": 0.32, "c": 0.3}}, "measured": ["Measured: band gap 8.6 eV (XPS valence edge plus core-level electron energy loss onset).", "Measured: band gap 9.0 eV (quartz, approximate).", "Measured: electronic permittivity 2.4 (α-quartz).", "Measured: static permittivity 4.5 (hexagonal, at 1 MHz).", "Measured: static permittivity 4.34 (quartz).", "Measured: static permittivity 4.6 (α-quartz, single crystal)."], "structure": {"cell": {"a": 4.922, "c": 5.417}, "sites": [["Si", "3a", 0.4692, 0, "2/3"], ["O", "6c", 0.1446, 0.7313, 0.5485]], "relaxed_in": "r²SCAN", "starting_structure": "a measured one from the Crystallography Open Database"}, "ground_state": {"method": "r²SCAN", "program": "our DFT code", "energy_above_hull_meV_per_atom": 0, "band_gap_eV": 6.6, "magnetic_order": "none"}, "notes_on_the_results": {"notes": ["A second learned potential, PET-MAD, gives its own expansion, likewise of a structure that it relaxed, which moves the gap by −36 meV at 0 K and −39 meV at 300 K, with a slope of −0.036 meV/K.", "Halving that mesh moves the shifts at 0 and 300 K by 8 and 8 meV, and the slope by 0.02 meV/K.", "Another valley lies close to the valence edge, and may shift differently.", "A hole couples so strongly that it may well trap itself, which this theory leaves out.", "In VASP's runs for the vibrations, the gap between the wave vectors of the ground state's edges is 6.60 eV before any shift."]}, "run_times": {"this_property": ["Our DFT code, r²SCAN single point, 8 runs (9 atoms): from 3 s (5×5×5 k-mesh) to 6 s (448 k-points) on 4 vCPUs (AMD EPYC), summing to 42 s.", "Our DFT code, r²SCAN DFPT permittivity and Born charges with their ground state (9 atoms, 5×5×5 k-mesh): 10 s on 16 vCPUs (AMD EPYC).", "The learned potential PET-OMAD, relaxation, and quasi-harmonic phonons in supercells (9-atom unit cell): 2.1 min on 4 vCPUs (AMD EPYC).", "Our DFT code, r²SCAN single point with band energies, 11 runs (9 atoms, 5×5×5 k-mesh): from 2 s (bands at 1 k-point) to 7 s (bands at 42 k-points) on 4 vCPUs (AMD EPYC), summing to 49 s.", "The learned potential PET-MAD, relaxation, and quasi-harmonic phonons in supercells (9-atom unit cell): 3.5 min on 4 vCPUs (AMD EPYC)."]}}